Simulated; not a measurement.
{"film": "amorphous Ga–Zn oxide (Ga:Zn = 1:2)", "defect": "one H in an oxygen vacancy", "method": "Plane-wave PAW DFT in VASP 6.6.1, with the potentials In_d, Ga_d_GW, Zn, O and H, at 450 eV, in a periodic amorphous cell of about 72 metal atoms, made self-consistent at the one k-point (¼, ¼, ¼). Each run begins with a rough one in PBEsol, which in a charged cell gives a BRMIX warning, as it starts from neutral atoms. Every run is a single point at a structure that r²SCAN relaxed in our DFT code, in a cell that a learned potential had quenched. A defect's structure is a minimum from a search about one site. It needn't be the lowest there, nor its charge the stable one. The cell has one defect for about 100 O, and a uniform background cancels any charge. Its O are matched to the perfect film's by the least movement, which also names any vacant site, and a distance from the defect is from the nearest of that site and its H. r²SCAN and LAK are meta-GGAs, and HSE06 is a screened hybrid. A hyperfine coupling, as ESR or ENDOR sees it, is between the cell's one unpaired electron and a nucleus, with the atoms at rest, scalar relativity and no spin–orbit coupling. It has an isotropic (Fermi contact) part and a dipolar one, and its principal values include both. The core's polarisation is included for O, and left out for the metals. The nuclear g-factors are 5.586 for ¹H, −0.758 for ¹⁷O, 1.231 for ¹¹⁵In, 1.344 for ⁶⁹Ga and 0.350 for ⁶⁷Zn, from PySCF's table. An atom's spin is that within its own sphere, so the atoms' spins add up to less than one, and H's small sphere holds only about 37% of a neutral H atom's. The spread is the share of the atoms over which the spin lies, by the participation ratio of their spins' sizes. The pattern's standard deviation is that in field of all the ESR lines together, resolved splittings included, from the couplings of all the cell's In, Ga and H, taken as those isotopes, over all directions, at a g of 2 and in a much greater field. It isn't one line's width, and where one nucleus gives most of it, ESR may see separate lines. In, Ga and Zn count as bonded to O within 2.65, 2.35 and 2.5 Å, and to H within 2.45, 2.2 and 2.25, and H to O within 1.3.", "film's_making": "The film is modelled by 7 cubic, periodic and stoichiometric cells of 156 atoms, with no surface and no hydrogen of their own. A learned potential cooled each from a melt, at 30 K/ps from 1,900 to 700 K, at no pressure. Most compositions were cooled more slowly, but those like this one then tend to crystallise. 1 more of this film's cells was dropped for beginning to crystallise. r²SCAN relaxed the cells to zero pressure, though a cube keeps a shear stress of about 1 GPa, and aged them: it put a vacancy (neutral, and +2) or a proton at each O, or a hydride beside each metal atom, relaxed, undid that and relaxed again, and kept any form that was over 0.04 eV lower with no O–O or metal–metal bond. A wider search can still find lower ones. A sputtered or ALD film isn't made so, and its structure may differ.", "known_errors": "Such a form is almost never the stable one, and many sites have none. Of about 2,100, 99% lay over the mean of the two neighbouring charges in HSE06, and a neutral H atom by 1.7 to 3.2 eV. In eight small radicals in r²SCAN, each element's largest principal values were on average within 3% of those of PySCF with all electrons. In another, whose spin lies in a p orbital of O, r²SCAN's isotropic part there was 50% too large, and HSE06's 4%. At a Zn with spin in its d shell, the core's term that is left out can exceed the isotropic coupling. In six defects' cells in r²SCAN, four k-points moved the largest isotropic coupling by at most 3%, though in three the gap closed, so a larger cell, which wasn't tried, might not hold the electron so. LAK's and HSE06's values are at r²SCAN's structure, and would differ at their own. No second code has repeated a film.", "lab_check": "Against the largest principal values at ten nuclei, of interstitial Zn in ZnSe, H in CaF₂, muonium in MgO and the radicals ZnH, GaO and InO, HSE06's median miss was 5%, with eight within 30%, which passes our bars of 15% and three quarters. r²SCAN's was 5%, and LAK's 6%. But the only Ga and In among them, in GaO and InO, were 46 and 68% too small in HSE06, 30 and 44% in r²SCAN, and 10 and 12% in LAK. We found no measured coupling of a vacancy, or in a film.", "series": "Hyperfine couplings: single H atoms in oxygen vacancies in amorphous Ga–Zn oxide (Ga:Zn = 1:2)", "cell": {"name": "cell 3, site 124", "atoms_with_no_defect": "Ga24 Zn48 O84", "side_Å": 12.61, "film's_density_g/cm³": 5.14}, "charge": "0", "hydrogen_is": "H on metal", "metals_about_the_vacant_site_in_the_perfect_film": "GaZn3", "atoms_within_4_Å_of_the_defect_or_described_below,_by_their_numbers_in_this_cell,_xyz_in_Å": "the vacant site: -0.84 0.07 -0.42; H 155: 0.00 0.00 0.00; Zn 24: -0.31 0.35 1.54; Zn 43: 1.29 0.83 -0.68; Ga 17: -0.86 -1.00 -2.14; Zn 34: -3.11 -0.11 0.83; O 111: 0.88 -0.23 -2.45; O 149: -1.92 -0.73 2.11; O 124: -0.73 2.32 1.57; O 128: 3.01 0.35 -0.03; O 74: -0.45 -2.75 -1.49; O 122: 1.94 -2.42 0.33; O 93: 1.25 2.81 -0.74; O 97: -0.98 1.88 -3.05; O 133: 0.73 0.27 3.16; O 76: -3.44 1.79 1.10; Ga 11: -0.20 3.50 0.23; Ga 1: 3.28 -1.24 0.79; O 90: -3.65 1.47 -2.19; O 137: -1.68 -1.03 -3.78; Ga 21: 1.35 -3.16 -1.20; Zn 52: -3.38 2.73 -0.66; Ga 14: 0.55 1.17 -3.71; O 110: -4.54 -0.85 -0.10; O 148: -1.75 3.92 -0.77; O 92: -0.20 -2.78 2.87; Zn 38: -1.51 -0.23 -5.57", "about_this_form": ["A wider search in r²SCAN has since found a lower form at this site and charge."], "electrons": "one more than O²⁻, OH⁻, H⁻ and H₂ need", "spin's_spread": {"r²SCAN": 0.027, "LAK": 0.027, "HSE06": 0.023}, "atom_with_the_most_spin_in_its_sphere": {"r²SCAN": "Ga 17", "LAK": "Ga 17", "HSE06": "Ga 17"}, "nuclei,_which_are_any_H_and_the_atoms_with_the_most_spin_or_contact_density": [{"nucleus": "¹H of atom 155", "neighbours_(and_how_many_O_each_metal_has)": "Zn at 1.61 Å (3 O), Zn at 1.68 Å (3 O); nearest O at 2.61 and 2.89 Å", "spin_in_s,_p_and_d": {"r²SCAN": "0.006 0.001 0.000", "LAK": "0.006 0.001 0.000", "HSE06": "0.005 0.001 0.000"}, "isotropic_coupling_MHz": {"r²SCAN": 26.3, "LAK": 26.0, "HSE06": 21.8}, "principal_values_MHz": {"r²SCAN": [20.5, 21.4, 37.0], "LAK": [20.2, 21.2, 36.7], "HSE06": [15.7, 16.5, 33.3]}}, {"nucleus": "⁶⁹Ga of atom 17", "neighbours": "O at 1.83, 1.91 and 1.93 Å; nearest metal Ga at 3.02 Å", "from_the_defect_Å": 2.03, "in_the_perfect_film": "O at 1.82, 1.87, 1.89 and 1.89 Å; nearest metal Zn at 2.89 Å", "moved_from_there_Å": 0.19, "spin_in_s,_p_and_d": {"r²SCAN": "0.159 0.113 0.004", "LAK": "0.164 0.112 0.002", "HSE06": "0.165 0.114 0.007"}, "isotropic_coupling_MHz": {"r²SCAN": 3141, "LAK": 3280, "HSE06": 3214}, "principal_values_MHz": {"r²SCAN": [3070, 3071, 3281], "LAK": [3205, 3206, 3431], "HSE06": [3141, 3141, 3359]}}, {"nucleus": "¹⁷O of atom 137", "neighbours_(and_how_many_O_each_metal_has)": "Ga at 1.83 Å (3 O), Zn at 1.92 Å (4 O), Zn at 1.97 Å (4 O)", "from_the_defect_Å": 3.63, "in_the_perfect_film": "Ga at 1.82 Å (4 O), Zn at 1.93 Å (4 O), Zn at 2.10 Å (4 O)", "moved_from_there_Å": 0.4, "spin_in_s,_p_and_d": {"r²SCAN": "0.008 0.065 0.000", "LAK": "0.008 0.068 0.000", "HSE06": "0.009 0.063 0.000"}, "isotropic_coupling_MHz": {"r²SCAN": -75, "LAK": -75, "HSE06": -75}, "principal_values_MHz": {"r²SCAN": [-61, -62, -101], "LAK": [-62, -62, -100], "HSE06": [-61, -62, -101]}}, {"nucleus": "¹⁷O of atom 74", "neighbours_(and_how_many_O_each_metal_has)": "Ga at 1.87 Å (4 O), Ga at 1.87 Å (4 O), Ga at 1.91 Å (3 O)", "from_the_defect_Å": 3.04, "in_the_perfect_film": "Ga at 1.87 Å (4 O), Ga at 1.88 Å (4 O), Ga at 1.89 Å (4 O)", "moved_from_there_Å": 0.05, "spin_in_s,_p_and_d": {"r²SCAN": "0.010 0.043 0.000", "LAK": "0.009 0.047 0.000", "HSE06": "0.010 0.043 0.000"}, "isotropic_coupling_MHz": {"r²SCAN": -90, "LAK": -89, "HSE06": -91}, "principal_values_MHz": {"r²SCAN": [-81, -81, -108], "LAK": [-80, -80, -107], "HSE06": [-82, -82, -109]}}, {"nucleus": "⁶⁷Zn of atom 24", "neighbours": "O at 1.92, 2.01 and 2.03 Å; H at 1.61 Å; nearest metal Zn at 2.78 Å", "from_the_defect_Å": 1.61, "in_the_perfect_film": "O at 1.91, 1.99, 2.02 and 2.07 Å; nearest metal Zn at 2.62 Å", "moved_from_there_Å": 0.14, "spin_in_s,_p_and_d": {"r²SCAN": "0.006 0.007 0.003", "LAK": "0.007 0.007 0.003", "HSE06": "0.006 0.006 0.002"}, "isotropic_coupling_MHz": {"r²SCAN": 27.9, "LAK": 28.4, "HSE06": 26.3}, "principal_values_MHz": {"r²SCAN": [26.1, 26.6, 31.0], "LAK": [26.5, 27.0, 31.6], "HSE06": [24.6, 25.1, 29.1]}}, {"nucleus": "⁶⁷Zn of atom 43", "neighbours": "O at 1.90, 1.98 and 2.10 Å; H at 1.68 Å; nearest metal Zn at 2.78 Å", "from_the_defect_Å": 1.68, "in_the_perfect_film": "O at 1.92, 1.96, 2.04 and 2.21 Å; nearest metal Zn at 2.84 Å", "moved_from_there_Å": 0.17, "spin_in_s,_p_and_d": {"r²SCAN": "0.004 0.005 0.002", "LAK": "0.004 0.006 0.002", "HSE06": "0.003 0.005 0.002"}, "isotropic_coupling_MHz": {"r²SCAN": 16.7, "LAK": 16.4, "HSE06": 15.6}, "principal_values_MHz": {"r²SCAN": [15.2, 15.6, 19.3], "LAK": [14.8, 15.2, 19.1], "HSE06": [14.2, 14.6, 17.9]}}, {"nucleus": "⁶⁷Zn of atom 38", "neighbours": "O at 1.94, 1.95, 1.96 and 1.97 Å; nearest metal Ga at 2.95 Å", "from_the_defect_Å": 5.21, "in_the_perfect_film": "O at 1.93, 1.95, 1.96 and 2.10 Å; nearest metal Ga at 2.90 Å", "moved_from_there_Å": 0.08, "spin_in_s,_p_and_d": {"r²SCAN": "0.005 0.004 0.002", "LAK": "0.004 0.004 0.002", "HSE06": "0.004 0.004 0.002"}, "isotropic_coupling_MHz": {"r²SCAN": 21.4, "LAK": 19.2, "HSE06": 19.1}, "principal_values_MHz": {"r²SCAN": [20.2, 20.4, 23.6], "LAK": [18.0, 18.2, 21.4], "HSE06": [18.1, 18.2, 21.1]}}], "ESR_pattern's_standard_deviation_mT": {"whole": {"r²SCAN": 125.5, "LAK": 131.1, "HSE06": 128.4}, "without_the_nucleus_that_adds_most": {"r²SCAN": 2.3, "LAK": 2.0, "HSE06": 1.9}}, "run_times": ["r²SCAN single point with spin, and hyperfine couplings, in VASP (156 atoms): 1,146 s on 16 vCPUs (Intel Xeon).", "LAK single point with spin, and hyperfine couplings, in VASP (156 atoms): 1,311 s on 16 vCPUs (Intel Xeon).", "HSE06 single point with spin, and hyperfine couplings, in VASP (156 atoms): 3,667 s on 32 vCPUs (Intel Xeon)."]}